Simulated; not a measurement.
{"formula": "Ga2SiSe", "space_group": "I-42d", "property": "effective masses", "method": {"name": "r²SCAN without spin–orbit coupling or phonons, as the bare bands' conductivity masses, averaged over each edge's carriers at 300 K", "program": "The DFT code and BoltzTraP2 26.3.1", "known_error": "In our tests against HSE06 with spin–orbit coupling, r²SCAN's mean masses were 8% off for the electrons of 12 semiconductors and 13% off for the holes of nine, which were mostly too light."}, "notes": ["A carrier's mass is the harmonic mean over directions.", "The distance to the next band is the least at one k-point, among the states within 0.1 eV of the edge.", "Spin–orbit coupling splits a degenerate valence top, and can make the holes' density-of-states mass lighter.", "Coordinates of k are in the reciprocal axes of the conventional cell.", "The remaining notes are on the crystal's structure and ground state.", "The gap in r²SCAN is typically 20 to 30% too narrow, by our tests."], "structure": {"cell": {"a": 5.679, "c": 11.481}, "sites": [["Ga", "8d", 0.2233, 0.25, 0.125], ["Si", "4a", 0, 0, 0], ["Se", "4b", 0, 0, 0.5]], "relaxed_in": "r²SCAN", "starting_structure": "a calculated one from the Alexandria database"}, "values": {"electron_mass_mₑ": 0.24, "electron_masses_by_direction_mₑ": {"in the ab plane": 0.25, "along c": 0.21}, "electron_density_of_states_mass_mₑ": 0.66, "effective_density_of_conduction_states_at_300_K_per_cm3": 1.3e+19, "conduction_bottom_at": "zone-boundary point k = (0.5, 0.5, 0)", "distance_to_the_next_conduction_band_eV": 0.0, "hole_mass_mₑ": 0.48, "hole_masses_by_direction_mₑ": {"in the ab plane": 0.45, "along c": 0.55}, "hole_density_of_states_mass_mₑ": 1.8, "effective_density_of_valence_states_at_300_K_per_cm3": 5.9e+19, "valence_top_at": "Γ", "distance_to_the_next_valence_band_eV": 0.0}, "ground_state": {"method": "r²SCAN", "program": "dft", "energy_above_hull_meV_per_atom": 37, "magnetic_order": "none"}, "notes_on_the_results": {"notes": ["Two bands meet at the valence top."]}, "run_times": {"this_property": ["r²SCAN single point with band energies, 2 runs (8 atoms, 75 k-points): 6 s (bands at 1 k-point) and 9 s (bands at 38 k-points) on 4 vCPUs (AMD EPYC).", "r²SCAN single point with band energies, 5 runs (8 atoms, 75 k-points): from 12 s (bands at 198 k-points) to 16 s (bands at 320 k-points) on 16 vCPUs (AMD EPYC), summing to 67 s.", "BoltzTraP2, band interpolation and Boltzmann transport (8 atoms, 6 bands, 706 irreducible k-points): 20 s on 4 vCPUs (AMD EPYC).", "Together these used 20 vCPU-minutes."]}}